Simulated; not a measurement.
{"formula": "IF3", "space_group": "Pnma", "property": "refractive index and optical absorption", "method": {"name": "r²SCAN+rVV10 by independent particles, moved to HSE06's gap, without excitons, local fields, phonons or spin–orbit coupling", "program": "dft", "known_error": "In our tests on three crystals of molecules or rare-gas atoms the refractive index was 6 to 9% too high, partly because their relaxed cells are denser than the measured ones."}, "notes": ["Local fields, which are strong in a molecule or a molecular ion, would lower the index most along its bonds, and can halve the birefringence. If p, d or f levels of I form a band edge, spin–orbit coupling mixes them, which can brighten a weak or forbidden transition, though not one that parity forbids.", "The onsets rest on HSE06's gap, which is too narrow in such crystals, and leave out excitons, which lower a real edge and so take back much of that error, or reverse it. In our two tests, that gap lay 0.3 and 0.4 eV above the measured edge of absorption.", "Coordinates of k are in the reciprocal axes of the conventional cell.", "The remaining notes are on the crystal's structure and ground state.", "In a crystal of molecules, the gap in r²SCAN+rVV10 was typically 35 to 45% narrower than by G₀W₀ in our tests."], "values": {"refractive_index_at_long_wavelengths": 1.77, "electronic_permittivity": 3.12, "refractive_index_at_589_nm": 1.81, "refractive_index_at_589_nm_by_polarisation": {"along a": 1.65, "along b": 1.98, "along c": 1.79}, "birefringence_at_long_wavelengths": 0.311, "birefringence_at_589_nm": 0.328, "abbe_number": 25, "onset_of_direct_absorption_at_1_per_μm_eV": 3.75, "onset_above_band_gap_eV": 0.16, "onset_of_direct_absorption_at_10_per_μm_eV": 4.1, "direct_absorption_at_589_nm_per_μm": 0, "efficiency_of_an_ideal_solar_cell_0.5_μm_thick_by_direct_absorption_percent": 0.4}, "structure": {"cell": {"a": 8.586, "b": 6.608, "c": 4.612}, "sites": [["I", "4c", 0.1876, 0.25, -0.0073], ["F", "4c", 0.0662, 0.25, 0.3335], ["F", "8d", 0.1672, 0.548, 0.0617]], "relaxed_in": "r²SCAN+rVV10", "starting_structure": "a calculated one from the Materials Project"}, "ground_state": {"method": "r²SCAN+rVV10", "program": "dft", "energy_above_hull_meV_per_atom": 101, "magnetic_order": "none"}, "notes_on_the_results": {"notes": ["Every transition is moved up by 1.09 eV, which makes the least direct gap 3.68 eV, as in HSE06. The band gap in HSE06 is 3.59 eV, and without phonons nothing is absorbed between the two.", "The transition across r²SCAN+rVV10's least direct gap, at the zone-boundary point k = (0, 0.5, 0.5), is weak: its Kane energy 2|p|²/m is 0.05 eV, as a mean over polarisations (0.00 along a, 0.14 along b and 0.02 along c). Several states lie at each end, and the Kane energy is summed over those at one end. The first transition at that point whose mean Kane energy is 1 eV or more lies 2.93 eV higher.", "The polarisations' onsets lie close together: their spread, from where one reaches 1 per μm to where all do, is 0.07 eV.", "Up to 11 eV, the mean ε₂, smoothed by 0.1 eV, has peaks of 1.2 at 4.3 eV, 5.3 at 7.0 eV and 4.5 at 8.4 eV."]}, "run_times": {"this_property": ["HSE06 single point with band energies (16 atoms, 54 k-points, bands at 7 k-points): 15 s on 16 vCPUs (AMD EPYC).", "r²SCAN+rVV10 single point with independent-particle optics (16 atoms, 72 k-points, 36-point k-mesh for the optics, 130 bands, k·p interpolation between the k-points): 67 s on 4 vCPUs (Intel Xeon).", "r²SCAN+rVV10 single point with independent-particle optics (16 atoms, 72 k-points, 1 k-point for the optics, 27 empty bands): 34 s on 4 vCPUs (Intel Xeon).", "Together these used 11 vCPU-minutes."]}}